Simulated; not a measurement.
{"film": "amorphous In–Ga–Zn oxide (In:Ga:Zn = 2:2:1)", "defect": "one added H", "method": "Plane-wave PAW DFT in VASP 6.6.1, with the potentials In_d, Ga_d_GW, Zn, O and H, at 450 eV, in a periodic amorphous cell of about 72 metal atoms, made self-consistent at the one k-point (¼, ¼, ¼). Each run begins with a rough one in PBEsol, which in a charged cell gives a BRMIX warning, as it starts from neutral atoms. Every run is a single point at a structure that r²SCAN relaxed in our DFT code, in a cell that a learned potential had quenched. A defect's structure is a minimum from a search about one site. It needn't be the lowest there, nor its charge the stable one. The cell has one defect for about 100 O, and a uniform background cancels any charge. Its O are matched to the perfect film's by the least movement, which also names any vacant site, and a distance from the defect is from the nearest of that site and its H. r²SCAN and LAK are meta-GGAs, and HSE06 is a screened hybrid. A shift is a core electron's binding energy, as XPS sees it, less its element's mean in the perfect cell. An initial-state shift has no hole, and is that of the depth of r²SCAN's 1s level, for the metals too. A shift with the hole comes from the cost in total energy of taking an electron from one atom's O 1s, In 3d, Ga 2p or Zn 2p shell and out of the cell, while the valence electrons relax, without spin, and the atoms and the other core electrons are held. That cost less the 1s level's depth is set against its mean over eight O, or two atoms of that metal, drawn at random from the perfect cell, and the difference is added to the initial-state shift. A defect's cell is aligned with the perfect one on the levels of the half of the atoms that lie furthest from the defect. The atoms described are any hydroxyl's O, the nearest metal to any H on metal and, where electrons are trapped, the nearby metal or pair of metals whose spheres gain most s electrons in r²SCAN. Beside an H, those must also match the metals that hold the electrons in our DFT code. If that leaves no O or no metal, the most changed one is added, which is that within 4 Å whose 1s level the defect moves most, up or down. In, Ga and Zn count as bonded to O within 2.65, 2.35 and 2.5 Å, and to H within 2.45, 2.2 and 2.25, and H to O within 1.3.", "film's_making": "The film is modelled by 8 cubic, periodic and stoichiometric cells of 168 atoms, with no surface and no hydrogen of their own. A learned potential cooled each from a melt, at 10 K/ps from 1,900 to 700 K, at no pressure. r²SCAN relaxed the cells to zero pressure, though a cube keeps a shear stress of about 1 GPa, and aged them: it put a vacancy (neutral, and +2) or a proton at each O, or a hydride beside each metal atom, relaxed, undid that and relaxed again, and kept any form that was over 0.04 eV lower with no O–O or metal–metal bond. A wider search can still find lower ones. A sputtered or ALD film isn't made so, and its structure may differ.", "known_errors": "An initial-state shift can have the wrong sign beside a defect: in our first 450 or so defects, r²SCAN's hole added 0.4 to 1.0 eV at a hydroxyl, and took 0.3 to 1.0 eV from a metal with trapped electrons, 0.2 ± 0.1 from a hydride's metal and 0.1 ± 0.2 from an O beside a vacancy. Beside a charged defect that was alone, with no free carriers, the shifts would be roughly 0.2 eV higher for each positive charge and lower for each negative one, which can be 100% of them, and that isn't added. The few drawn atoms leave the zero of the shifts with a hole unsure by about 0.04 eV, or 8% of a shift of 0.5 eV. In five defects' cells, a cutoff of 600 eV or four k-points moved r²SCAN's shifts by at most 0.01 eV, or 2% of their mean size. Between gases, such shifts were within about 5% of those of PySCF with all electrons, though each metal had only two or three gases. No larger cell was tried, and no second code has repeated a film.", "lab_check": "Against hydroxyls' measured O 1s shifts in eight crystalline hydroxides and oxyhydroxides, r²SCAN's were 14% (0.16 eV) off on average, mostly too small, which passes our bar of 25%. LAK's and HSE06's were 12% off. In amorphous InGaZnO₄, ZnGa₂O₄ and ZnAl₂O₄, seven separations of O 1s from a metal's line, less the same in that metal's own oxide, were 92% (0.23 eV) off in r²SCAN, which misses that bar, though the sources themselves scatter by 0.1 to 0.3 eV. The shifts of metal–metal bonds in GaSe and InSe had the right sign and were 33% too small, but are too few for a test. No shift at a vacancy or a hydride was checked.", "series": "XPS shifts: added H atoms in amorphous In–Ga–Zn oxide (In:Ga:Zn = 2:2:1)", "cell": {"name": "cell 8, site 157", "atoms_with_no_defect": "In28 Ga28 Zn14 O98", "side_Å": 12.98, "film's_density_g/cm³": 5.88}, "charge": "−1", "hydrogen_is": "H on metal", "atoms_within_4_Å_of_the_defect_or_described_below,_by_their_numbers_in_this_cell,_xyz_in_Å": "H 168: 0.00 0.00 0.00; Zn 61: 1.61 0.47 0.02; Ga 37: -0.37 -1.40 -0.86; O 156: 1.34 -1.16 -1.85; O 83: -1.94 -0.51 -1.59; O 112: 1.37 1.50 1.70; O 74: -0.42 -2.61 0.63; O 157: -1.66 0.89 2.02; O 107: -1.08 2.42 -1.41; Ga 47: -0.26 2.10 2.24; O 73: 2.97 -0.81 0.44; Ga 30: -1.80 1.11 -2.60; O 132: 2.70 1.74 -1.11; Zn 62: 1.14 0.10 -3.27; O 167: -0.40 -3.05 -1.96; Ga 44: -0.66 -2.60 2.49; O 159: -0.15 -1.20 3.54; Zn 65: 3.35 -1.63 -1.18; O 139: -0.38 1.08 -3.77; O 95: -0.83 3.61 1.42", "about_this_form": ["This form came from a search for H on metal, which usually isn't the lowest at this charge: in r²SCAN a hydroxyl beside a metal–metal bond is often lower."], "atoms": [{"line": "O 1s of atom 139", "is": "the most changed O within 4 Å", "neighbours_(and_how_many_O_each_metal_has)": "Ga at 1.84 Å (4 O), Zn at 1.88 Å (4 O), In at 2.13 Å (5 O)", "from_the_defect_Å": 3.94, "in_the_perfect_film": "Ga at 1.83 Å (4 O), Zn at 1.91 Å (4 O), In at 2.11 Å (6 O)", "moved_from_there_Å": 0.06, "initial-state_shift_in_r²SCAN_eV": -0.21, "of_which_the_change_from_the_perfect_film_eV": 0.27, "shift_with_the_hole_eV": {"r²SCAN": -0.16, "LAK": -0.16, "HSE06": -0.18}}, {"line": "Zn 2p of atom 61", "is": "the nearest metal to an H on metal", "neighbours": "O at 1.92, 1.98, 2.01 and 2.49 Å; H at 1.68 Å; nearest metal Ga at 2.87 Å", "from_the_defect_Å": 1.68, "in_the_perfect_film": "O at 1.92, 1.92, 1.94 and 2.02 Å; nearest metal Zn at 3.02 Å", "moved_from_there_Å": 0.19, "initial-state_shift_in_r²SCAN_eV": 0.16, "of_which_the_change_from_the_perfect_film_eV": 0.5, "shift_with_the_hole_eV": {"r²SCAN": -0.07, "LAK": -0.12, "HSE06": -0.12}}], "other_atoms_within_4_Å": {"columns": "the atom (and its neighbours), its distance from the defect in Å, its initial-state shift in r²SCAN, and the change in that from the perfect film, in eV", "rows": ["Ga 37 (4 O and 1 H, was 4 O) 1.69 0.40 0.27", "O 156 (InGaZn3, was GaZn2) 2.56 0.08 0.15", "O 83 (Ga3) 2.56 0.29 -0.02", "O 112 (Ga2Zn) 2.65 0.10 -0.12", "O 74 (InGa2) 2.72 0.34 -0.12", "O 157 (In2Ga) 2.77 -0.30 0.02", "O 107 (InGa2) 3.00 0.43 0.14", "Ga 47 (4 O) 3.08 -0.14 0.09", "O 73 (Zn3) 3.11 -0.74 -0.04", "Ga 30 (4 O) 3.36 0.06 0.14", "O 132 (GaZn2) 3.39 0.08 -0.09", "Zn 62 (4 O) 3.46 0.42 0.27", "O 167 (In2Ga2, was InGa2) 3.65 0.36 0.03", "Ga 44 (4 O) 3.66 -0.03 -0.07", "O 159 (InGaZn) 3.74 0.24 0.03", "Zn 65 (4 O) 3.90 0.21 -0.27", "O 95 (InGa2) 3.97 0.31 0.08"]}, "initial-state_shifts_in_r²SCAN_of_the_cell's_98_O": {"mean_change_from_the_perfect_film_of_the_12_within_4_Å_eV": 0.03, "greatest_eV": {"here": 0.91, "at_the_same_sites_in_the_perfect_film": 0.91}, "number_over_+0.8_eV": {"here": 2, "at_the_same_sites_in_the_perfect_film": 1}}, "rough_addition_to_the_shifts_beside_the_defect_if_it_were_alone,_with_no_background_or_free_carriers,_as_a_point_charge_in_the_film's_calculated_static_permittivity_eV": -0.21, "mean_seconds_for_one_hole_on_16_vCPUs,_with_the_last_two_starting_from_r²SCAN's_orbitals": {"the start in PBEsol": 212, "r²SCAN": 382, "LAK": 449, "HSE06": 2378}, "run_times": ["r²SCAN ground state, with core levels and field gradients, in VASP, 2 runs (168 to 169 atoms): 648 to 729 s each on 16 vCPUs (AMD EPYC, Intel Xeon).", "single points with a core hole in r²SCAN, then LAK, then HSE06, in VASP, 2 runs (169 atoms): 2,533 to 4,313 s each on 16 vCPUs (Intel Xeon).", "LAK ground state, with core levels and field gradients, in VASP (169 atoms): 994 s on 16 vCPUs (Intel Xeon).", "HSE06 ground state, with core levels and field gradients, in VASP (169 atoms): 3,227 s on 16 vCPUs (AMD EPYC)."]}